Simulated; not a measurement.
{"formula": "MgAgSb", "space_group": "I-4c2", "property": "point defect", "of": {"defect": "Mg on Ag's site", "site": ["Ag", "4a", 0, 0, 0.25]}, "method": {"name": "r²SCAN supercell at one k-point, searched from several starting structures in PBEsol, corrected for its size, and set against HSE06's band edges", "program": "VASP 6.6.1, with our DFT code for the band edges and the permittivity, and pydefect 0.10.1 for the correction"}, "notes": ["Charges from +1 to −1 were calculated, in a supercell of 96 atoms whose images lie 13.0 Å apart. There, at one mean-value k-point, away from Γ, VASP relaxed twelve defect structures with PBEsol, and then, with r²SCAN, the best at each charge that the defect held. A relaxation stops, often at its first step in the second functional, once it is predicted to gain under 4 meV more in the first or 8 meV in the second, and that gain is counted. One that runs out of steps may have up to 50 meV left. The size correction (after Kumagai and Oba) uses a static permittivity of 31 to 32 by axis. Of three sites it is on the one that is lowest at a charge of +1, by 0.16 and 0.36 eV in PBEsol. Its other charges were started only there, and on another site its levels may differ.", "Only the nearest neighbours are listed, so longer bonds may be left out."], "caution": "Some of these results are doubtful; see the notes after them.", "structure": {"cell": {"a": 9.221, "c": 12.653}, "sites": [["Mg", "16i", 0.0276, 0.2809, 0.1133], ["Ag", "4a", 0, 0, 0.25], ["Ag", "4b", 0, 0, 0], ["Ag", "8e", 0.2801, 0.2801, 0.25], ["Sb", "16i", 0.0267, 0.2661, 0.3832]], "relaxed_in": "r²SCAN", "starting_structure": "a measured one from the Crystallography Open Database"}, "values": {"host_band_gap_eV": 0.3, "stable_charges": [1, 0], "further_charges_may_be_stable": true, "transition_levels": [{"charges": "+1/0", "above_valence_band_eV": 0.29, "below_conduction_band_eV": 0.0, "kind": "shallow donor"}], "formation_energy_with_fermi_level_at_valence_band_top_eV": {"+1": 0.26, "0": 0.55}, "formation_energy_with_fermi_level_in_mid_gap_eV": 0.41, "growth_for_these_energies": {"favours_the_defect": "most", "chemical_potentials_from_elements_at_0_K_eV": {"Mg": -0.86, "Ag": 0.0}, "in_equilibrium_with": ["the phases into which the crystal would decompose, in its place", "elemental Ag", "elemental Sb", "solid Mg₃Sb₂ from the Materials Project"]}}, "ground_state": {"method": "r²SCAN", "program": "our DFT code", "energy_above_hull_meV_per_atom": 23, "magnetic_order": "none"}, "notes_on_the_results": {"notes": ["Aligned by the mean electrostatic potential, HSE06's valence-band top lies 0.17 eV below r²SCAN's, and its conduction-band bottom 0.10 eV below r²SCAN's, whose gap is 0.22 eV with the supercell's settings. These values leave out spin–orbit coupling, which hardly changes the ground state's gap. Unless it is said below, a deep level stays put while those edges move, so its depth changes by that edge's shift.", "The level (+1/0) is shallow: no deeper state of its electron was found by a search that began in PBEsol, and a hydrogen-like model with a calculated band mass of 0.27 free-electron masses binds it by under 0.01 eV.", "At a charge of +1, it has 4 Ag at 2.85 to 3.20 Å, 4 Sb at 2.92 to 2.95 Å and 4 Mg at 3.24 to 3.31 Å, where Ag had 4 Ag at 2.87 to 3.16 Å, 4 Sb at 2.99 Å and 4 Mg at 3.12 Å.", "These energies put the crystal 23 meV per atom above its competing phases of other formulas, which is within the functional's error, so it is taken as level with them, which narrows the chemical potentials' range or fixes them.", "At a charge of −1 the extra electrons spread widely from each of the search's usual starting structures that settled in PBEsol, whose conduction band lies too low. So four distorted starting structures were relaxed again at a k-point where that band lies 0.37 eV higher. None gave a settled structure with those electrons localised in the gap. A DX centre isn't ruled out.", "Another form of this crystal is 3 meV per atom lower, so this one may be unstable to a distortion that this supercell can't hold.", "The remaining notes are on the crystal's structure and ground state.", "In r²SCAN, a gap as narrow as this crystal's is often half the real one, or less."], "on_the_method": {"known_error": "This sort of defect wasn't checked systematically, but donors' levels deeper than 0.1 eV were 0.4 eV from measured ones on average, and anion vacancies' 0.6 eV; formation energies were 0.5 eV off for Schottky and Frenkel pairs, nearly all in halides, and a like calculation of neutral oxygen vacancies was 0.8 eV off."}}, "run_times": {"this_property": ["Our DFT code, r²SCAN single point (24 atoms, 16 k-points): 24 s on 4 vCPUs (Intel Xeon).", "Our DFT code, HSE06 single point with band energies, 3 runs (24 atoms, 3×3×3 k-mesh): from 3.2 min (bands at 4 k-points) to 5.4 min (bands at 10 k-points) on 32 vCPUs (Intel Xeon), summing to 14 min.", "Our DFT code, r²SCAN single point with band energies (24 atoms, 75 k-points, bands at 4 k-points): 71 s on 4 vCPUs (Intel Xeon).", "Our DFT code, r²SCAN DFPT Γ-point phonons, permittivity and Born charges with their ground state (24 atoms, 75 k-points, 8×8×8 k-mesh for the density and further k-points of its own for the field's response): 21 min on 16 vCPUs (Intel Xeon).", "pydefect, finite-size charge corrections, 11 runs: 1 to 2 s each on 4 vCPUs (AMD EPYC), summing to 21 s.", "Its runs, timed or not, include those on the perfect crystal, and any on an element, but not those behind its hull of competing phases."]}}